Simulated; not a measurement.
{"formula": "LaHTe", "space_group": "P-6m2", "property": "electric field gradients and quadrupole couplings", "method": {"name": "r²SCAN", "program": "dft", "known_error": "In our tests on 74 crystals, 83 quadrupole couplings of various elements lay typically 10% from the measured ones, and within 25% four times in five, though small ones can be far off."}, "notes": ["The gradients are for atoms at rest. Vzz is the tensor's principal value of largest size. A coupling is the size of eQVzz/h, for the isotope's tabulated quadrupole moment Q (Stone, IAEA, INDC(NDS)-0833, 2021).", "Spin–orbit coupling is left out, which can move the gradients at and beside Te. In our tests it moved some heavy elements' by next to nothing, and Bi's in Bi₂Se₃ by over half.", "Our tests had no ²H.", "The remaining notes are on the crystal's structure and ground state.", "The gap in r²SCAN is typically 20 to 30% too narrow, by our tests.", "With spin–orbit coupling a gap in r²SCAN is usually too narrow, so it needn't be nearer the real one than the gap without."], "values": {"sites": {"La": {"Vzz_1e21_V_per_m2": 4.46, "asymmetry": 0.0, "Vzz_axis": "along c", "isotope": "139La", "quadrupole_coupling_size_MHz": 22.2, "highest_NQR_line_MHz": 4.76}, "H": {"Vzz_1e21_V_per_m2": -0.33, "asymmetry": 0.0, "isotope": "2H", "quadrupole_coupling_size_MHz": 0.023, "highest_NQR_line_MHz": 0.017}, "Te": {"Vzz_1e21_V_per_m2": 6.73, "asymmetry": 0.0}}}, "structure": {"cell": {"a": 4.243, "c": 4.446}, "sites": [["La", "1a", 0, 0, 0], ["H", "1c", "1/3", "2/3", 0], ["Te", "1f", "2/3", "1/3", 0.5]], "relaxed_in": "r²SCAN", "starting_structure": "a calculated one from the Open Quantum Materials Database"}, "ground_state": {"method": "r²SCAN", "program": "dft", "energy_above_hull_meV_per_atom": 0, "magnetic_order": "none"}, "run_times": {"this_property": ["r²SCAN single point with electric field gradients (3 atoms, 9×9×9 k-mesh): 6 s on 4 vCPUs (Intel Xeon)."]}}